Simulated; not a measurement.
{"material": "amorphous Sb₂₅Ge₁₀Se₅₅S₁₀", "nominal_atomic_percent": {"Ge": 10.0, "S": 10.0, "Sb": 25.0, "Se": 55.0}, "how_its_cells_were_made": "A learned potential (a NEP) cooled 6 melts of about 100 atoms (starting temperature 1200 K) at 0.7 K/ps, under 0.3 GPa, and another, PET-MAD, annealed them. VASP, in r²SCAN+rVV10 without spin, then relaxed each glass's atoms and volume at 0 K. The melts were cooled under a load, which was chosen to bring six trial glasses near their measured densities. So fast a quench leaves more disorder than a real glass has, and the composition may really crystallise or unmix.", "cell": "Number 6 of 6. One cell's values scatter about the glass's.", "atoms_in_the_cell": {"Ge": 10, "S": 10, "Sb": 26, "Se": 56}, "structure": {"method": "A learned potential's quench, last relaxed in r²SCAN+rVV10 by our DFT code.", "cubic_cell_side_angstrom": 14.553, "positions_angstrom": {"Ge": [[9.86, 2.33, 10.23], [5.76, 10.55, 10.82], [14.05, 4.96, 14.48], [7.96, 10.25, 3.53], [12.13, 10.24, 12.4], [10.67, 8.25, 9.91], [2.39, 1.53, 4.56], [14.53, 12.37, 10.87], [13.39, 13.45, 8.22], [0.9, 1.87, 7.79]], "S": [[2.78, 3.72, 4.42], [0.83, 12.51, 8.77], [11.11, 3.76, 5.29], [10.69, 10.34, 10.72], [5.23, 13.08, 8.44], [8.11, 4.35, 3.11], [5.95, 11.04, 3.02], [11.8, 3.25, 10.55], [9.49, 2.3, 0.08], [10.76, 6.51, 2.73]], "Sb": [[5.16, 3.91, 4.9], [12.56, 9.76, 7.0], [6.44, 11.49, 0.6], [12.39, 10.93, 1.28], [2.89, 14.47, 10.61], [3.15, 3.34, 12.68], [1.5, 4.88, 9.65], [1.03, 10.34, 3.02], [12.12, 5.1, 8.23], [7.16, 13.99, 9.8], [8.96, 3.56, 6.47], [5.31, 3.86, 1.07], [5.04, 8.22, 5.22], [7.85, 13.91, 3.74], [12.04, 2.54, 13.2], [9.05, 8.44, 13.22], [3.27, 10.21, 13.15], [6.82, 11.83, 7.05], [7.89, 1.47, 12.95], [0.3, 14.02, 2.04], [10.63, 7.16, 5.35], [10.6, 0.21, 1.29], [10.51, 3.97, 2.85], [4.71, 6.57, 9.25], [2.07, 6.81, 2.68], [8.28, 6.85, 2.3]], "Se": [[2.9, 3.15, 0.75], [3.89, 0.38, 3.08], [4.56, 5.64, 13.09], [0.89, 6.96, 14.19], [9.53, 1.53, 8.02], [4.07, 9.75, 7.11], [6.49, 9.55, 8.82], [12.13, 12.32, 6.61], [12.7, 1.63, 1.23], [1.32, 13.49, 12.47], [12.57, 13.03, 2.89], [0.72, 4.17, 7.23], [10.13, 9.0, 7.71], [2.47, 6.61, 12.43], [3.97, 4.06, 9.49], [8.86, 12.66, 8.41], [4.04, 12.24, 0.07], [7.66, 8.76, 5.33], [9.48, 5.47, 8.12], [2.28, 7.31, 8.93], [9.39, 11.97, 4.36], [14.32, 10.08, 11.47], [9.8, 1.0, 3.69], [3.49, 11.2, 10.73], [5.57, 8.99, 12.65], [8.02, 3.45, 11.27], [9.19, 9.51, 1.71], [0.33, 11.05, 0.56], [11.71, 8.33, 13.72], [4.46, 1.07, 12.34], [7.13, 12.22, 11.77], [13.99, 4.82, 2.35], [5.7, 1.96, 2.97], [1.04, 1.78, 10.17], [9.68, 0.24, 11.48], [13.36, 1.01, 7.17], [11.67, 12.2, 13.65], [6.43, 14.36, 5.71], [11.56, 9.54, 4.59], [1.78, 12.65, 3.82], [0.14, 3.13, 13.16], [3.14, 9.1, 2.12], [7.11, 13.98, 1.21], [12.7, 7.02, 9.96], [8.36, 6.2, 14.33], [2.06, 7.19, 5.38], [5.17, 5.72, 2.99], [12.53, 13.54, 10.45], [0.19, 1.47, 3.75], [11.76, 5.04, 13.88], [14.02, 7.19, 2.49], [2.78, 0.78, 6.8], [1.93, 9.51, 5.8], [12.99, 6.66, 6.19], [8.98, 7.04, 11.0], [5.69, 6.2, 6.77]]}}, "density": {"method": "The volume that VASP's r²SCAN+rVV10 gave after the learned potential's quench.", "known_error": "It was about 4% under the measured density in 32 chalcogenide glasses and films.", "g_per_cm3": 4.65}, "thermal_conductivity": {"method": "Calculated by the harmonic theory of Allen and Feldman, in r²SCAN+rVV10 without spin, by our plane-wave PAW DFT code. That relaxed the cell's atoms again at its volume, to 0.003 eV/Å, and found its force constants by perturbation theory, at 300 eV and Γ. They were interpolated to 4×4×4 wavevectors, with the long-ranged forces of the Born charges. A mode's diffusivity sums its couplings to the others by the heat flux, and we gave that sum's delta function a Gaussian's standard deviation of 0.37 meV, which is four spacings of the lower half of the modes. The modes have Bose–Einstein statistics, and the structure is frozen at every temperature. Anharmonicity, the long free paths of sound waves, any electrons' heat and a film's interfaces are left out.", "known_error": "It usually reads low, and it failed its check on changes. For about 35 chalcogenide glasses and films at room temperature, it gave a median of about 0.75 of the measured value, and 0.6 to 1.15 for eight in ten. Most bulk selenides read about 0.7, as did Ge₂Sb₂Te₅, the best-measured film, while one laboratory's films and two Te-rich glasses mostly read high. It followed the changes among bulk Ge–Ga–Se glasses, but among like tellurides it did worse than assuming none. Other temperatures are unchecked, and many such glasses soften or crystallise below 600 K.", "at_300_k_w_per_m_k": 0.149, "along_x_y_and_z_at_300_k_w_per_m_k": [0.123, 0.158, 0.166], "by_temperature_w_per_m_k": {"100 K": 0.133, "150 K": 0.142, "200 K": 0.146, "250 K": 0.148, "300 K": 0.149, "400 K": 0.15, "500 K": 0.151, "600 K": 0.151}}, "dielectric_response": {"method": "Perturbation theory in r²SCAN+rVV10 by our DFT code, on one shifted k-point, with the ions' part from the harmonic modes at Γ. One soft mode can dominate that part in a cell.", "known_error": "These weren't checked against measurements, and defect levels in a quenched cell's gap can inflate them. In 99 chalcogenide cells the electronic constant was a median 6% above that of a method in VASP, and the static one 9%. In this cell, the program warned that the k-points may be too few for this response.", "electronic_dielectric_constant": 8.55, "static_dielectric_constant": 19.9, "mean_born_charges_e": {"Ge": 2.61, "S": -2.17, "Sb": 3.11, "Se": -1.52}}, "run_times": ["r²SCAN+rVV10 relaxation, perturbation theory with a field and Allen–Feldman sums in our DFT code (102 atoms): 1,432 s on 16 vCPUs (AMD EPYC)."]}